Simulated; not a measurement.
{"formula": "Ag2CuVTe4", "space_group": "P-42m", "property": "surface energy and band edges", "of": {"face": "(1 0 0)", "terminations": ["2 Te, with AgCuV at 1.48 Å beneath it as cut", "Ag, with 2 Te at 1.66 Å beneath it as cut"]}, "method": {"name": "r²SCAN+rVV10 on a slab", "program": "dft"}, "notes": ["The cut breaks 5.4 Ag–Te (2.71 Å) bonds per nm², besides 2.7 Ag–V (3.14 Å) contacts, for the two new faces together.", "The slab's two sides differ, so its energy and stress are their means, and any pair of numbers is in the order of the terminations.", "The slab is bare and stoichiometric. A learned potential (PET-OMat) chose its cut.", "The values leave out spin–orbit coupling.", "The remaining notes are on the crystal's structure and ground state.", "r²SCAN+rVV10 puts Cu's and Ag's filled d levels too high, so such a compound's gap is typically 0.6 to 1.1 eV too narrow, and can close."], "caution": "Some of these results are doubtful; see the notes after them.", "structure": {"cell": {"a": 6.275, "c": 5.911}, "sites": [["Ag", "2e", 0.5, 0, 0], ["Cu", "1b", 0.5, 0.5, 0.5], ["V", "1d", 0.5, 0.5, 0], ["Te", "4n", 0.2643, 0.2643, 0.2625]], "relaxed_in": "r²SCAN+rVV10", "starting_structure": "a calculated one, made by putting other elements into a structure from the Materials Project or the Crystallography Open Database and relaxing it with the learned potential PET-OMat", "slab": {"atoms": 24, "thickness_A": 18.8, "surface_cell": {"a": 5.91, "b": 6.28, "gamma": 90.0}}}, "values": {"mean_surface_energy_J_per_m2": null, "ionisation_energy_eV": null, "electron_affinity_eV": null}, "ground_state": {"method": "r²SCAN+rVV10", "program": "dft", "energy_above_hull_meV_per_atom": 63, "magnetic_order": "none"}, "notes_on_the_results": {"notes": ["As cut, the slab seems to have an electric field inside, from a polar cut or from charge that passes between its sides, and it wasn't relaxed. Another termination of this face needn't have one. Such a field tilts a slab's levels, and makes its energy depend on its thickness. So its figures are unreliable, and none is given as a value.", "The remaining notes are on the crystal's structure and ground state.", "The crystal's relaxation began in space group Cmm2 with 8 atoms in the primitive cell, and ended within 0.03 Å of the higher symmetry of space group P-42m."], "on_the_method": {"known_error": "None applies, since it gives no value."}}, "run_times": {"this_property": ["The learned potential PET-OMat, first guess at the structure, which DFT may not use (8 atoms): 13 s on 4 vCPUs (AMD EPYC).", "The learned potential PET-OMat, screening and relaxations of candidate slabs, 3 runs (at most 128 atoms): from 65 s (1 face) to 3.4 min (12 faces) on 16 vCPUs, summing to 5.7 min.", "r²SCAN+rVV10 single point, 21 runs: from 17 s (24 atoms, 9 k-points, cell with vacuum) to 3.1 min (24 atoms, 90 k-points, cell with vacuum) on 16 vCPUs, summing to 30 min.", "r²SCAN+rVV10 single point, 4 runs: from 11 s (8 atoms, 150 k-points) to 56 s (32 atoms, 4 k-points, cell with vacuum) on 4 vCPUs, summing to 96 s.", "r²SCAN+rVV10 relaxation in a fixed cell, 7 runs (cell with vacuum): from 30 s (24 atoms, 9 k-points, 6 steps) to 4.8 min (40 atoms, 25 k-points, 5 steps) on 16 vCPUs, summing to 12 min.", "r²SCAN+rVV10 single point with band energies, 3 runs (cell with vacuum): from 1.8 min (64 atoms, 16 k-points, bands at 16 k-points) to 4.1 min (40 atoms, 49 k-points, bands at 13 k-points) on 16 vCPUs, summing to 8.9 min.", "r²SCAN+rVV10 single point with band energies, 2 runs (8 atoms, bands at 1 k-point): 9 s (90 k-points) and 9 s (108 k-points) on 4 vCPUs (AMD EPYC).", "HSE06 single point with band energies (8 atoms, 90 k-points, bands at 6 k-points): 45 s on 16 vCPUs (Intel Xeon).", "HSE06 single point, 3 runs (cell with vacuum): from 1.8 min (32 atoms, 4 k-points) to 3.8 min (48 atoms, 4 k-points) on 16 vCPUs (Intel Xeon), summing to 9.3 min.", "Together these used 18 vCPU-hours.", "These runs were for 6 cuts of its faces together."]}}